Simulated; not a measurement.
{"formula": "CrGeWO6", "space_group": "P4_2nm", "property": "lattice thermal conductivity", "of": {"temperature_K": 300}, "method": {"name": "the phonons' Boltzmann equation with three-phonon, four-phonon and isotope scattering but none by spins, and wave-like tunnelling between branches, on forces from r²SCAN+U", "program": "The DFT code, phono3py 4.13 and FourPhonon 1.3, with our own scripts for the force constants", "known_error": "In our test of r²SCAN near 300 K on 44 crystals that are bonded in three dimensions, it lay typically 13% above single crystals' measured values and 50% above polycrystals', and one in ten was off by a factor of 2. None of those was a metal or a magnet, or held hydrogen."}, "notes": ["Cr and W are ordered here on sites with like surroundings, over which a real sample may mix them at random. The conductivity is the ordered model's. Scattering by disorder is left out, so the disordered alloy's may be several times lower, above all where it mixes unlike masses.", "The conductivity is a mean over directions, for the perfect lattice as it is at 0 K, whether or not that survives to this temperature.", "The force constants were fitted to the forces in 78 randomly displaced supercells, with Born charges found by perturbation theory with PBEsol+U, on the crystal as relaxed in that, with a U of 2.8 eV on Cr and 6.2 eV on W.", "The forces are those of the antiferromagnetic state that was calculated, at 0 K. Heat that the spins carry is left out, and so is their scattering of phonons. That scattering would lower the lattice's part, above all where the spins are disordered. In our test at 300 K, MnF₂, MnO and MnTe, and NiO and Fe₂O₃ with a U, came out at 0.7 to 1.4 times their measured conductivities, but Cr₂O₃ at 3.4 times.", "The strongest bonds set the cubic forces' share, which says little of a loosely held atom.", "The carriers' medians are weighted by the heat that each mode carries, and that of the free path needn't be the product of the other two. These medians follow whichever modes still carry the heat, so more scattering can raise them.", "Branches are counted from the lowest at each wavevector.", "The phonons' mesh has 405 wavevectors, and a listed mode's share of the heat is that of all its equivalent wavevectors together. The modes nearest Γ also stand for the longer waves that the mesh misses, so their shares, and those of the lowest frequencies, depend on the mesh.", "Tunnelling between branches is in the conductivity, and is left out of the shares of the heat and of the medians.", "The heat capacity and the diffusivity too are the vibrations' alone.", "Wavevectors q are in the reciprocal axes of the conventional cell.", "The values leave out spin–orbit coupling.", "The remaining notes are on the crystal's structure and ground state.", "The gap in r²SCAN+U may be too narrow, but a U on Mo or W can also open a gap in a crystal that is really a metal.", "The magnetic orders were compared without spin–orbit coupling, which is strong on W, and can change which is lowest.", "r²SCAN+U can choose the wrong magnetic order, or give one to a crystal that really has none."], "structure": {"cell": {"a": 4.509, "c": 9.015}, "sites": [["Cr", "2a", 0, 0, 0], ["Ge", "2a", 0, 0, 0.3355], ["W", "2a", 0, 0, 0.6686], ["O", "4c", 0.1912, 0.1912, 0.4971], ["O", "4c", 0.1955, 0.1955, 0.1752], ["O", "4c", 0.204, 0.204, 0.8361]], "relaxed_in": "r²SCAN+U (U = 1 eV on Cr and 3 eV on W)", "starting_structure": "a calculated one from the Alexandria database"}, "values": {"conductivity_W_per_m_K": 25, "conductivity_by_axis_W_per_m_K": {"a": 25, "b": 25, "c": 26}, "isotopically_pure_conductivity_W_per_m_K": 26, "conductivity_in_100_nm_grains_W_per_m_K": 11, "conductivity_by_axis_within_one_100_nm_grain_W_per_m_K": {"a": 12, "b": 12, "c": 10}, "frequency_below_which_heat_is_carried_in_100_nm_grains_cm-1": {"50%": 110, "90%": 296}, "percent_of_heat_by_the_lowest_three_branches_in_100_nm_grains": 56, "lattice_thermal_diffusivity_mm2_per_s": 8.8, "isochoric_heat_capacity_MJ_per_m3_K": 2.87, "heat_carriers": {"median_free_path_nm": 160, "median_speed_km_per_s": 3.7, "median_lifetime_ps": 35, "percent_of_heat_capacity_that_carries_half_the_heat": 0.71}, "frequency_below_which_heat_is_carried_cm-1": {"50%": 76, "90%": 187}, "percent_of_heat_by_frequency_cm-1": {"0 to 50": 23, "50 to 100": 44, "100 to 150": 20, "150 to 200": 3, "200 to 250": 3, "250 to 300": 2, "over 300": 4}, "percent_of_heat_by_branch": {"1": 36, "2": 19, "3": 22, "4": 6, "5": 6, "6": 1, "7 to 54": 10}, "modes_that_carry_the_most_heat": [{"branch": 3, "at": "q = (1/9, 0, 0)", "equivalent_wavevectors": 4, "frequency_cm-1": 56, "speed_km_per_s": 6.6, "lifetime_ps": 77, "percent_of_heat": 5.7}, {"branch": 3, "at": "q = (1/9, 0, 1/5)", "equivalent_wavevectors": 8, "frequency_cm-1": 83, "speed_km_per_s": 7.2, "lifetime_ps": 36, "percent_of_heat": 5.1}, {"branch": 1, "at": "q = (1/9, 0, 1/5)", "equivalent_wavevectors": 8, "frequency_cm-1": 42, "speed_km_per_s": 3.7, "lifetime_ps": 120, "percent_of_heat": 4.8}, {"branch": 1, "at": "q = (1/9, 0, 0)", "equivalent_wavevectors": 4, "frequency_cm-1": 36, "speed_km_per_s": 4.3, "lifetime_ps": 140, "percent_of_heat": 4.5}, {"branch": 3, "at": "q = (0, 0, 1/5)", "equivalent_wavevectors": 2, "frequency_cm-1": 59, "speed_km_per_s": 7.8, "lifetime_ps": 96, "percent_of_heat": 4.3}, {"branch": 1, "at": "q = (1/9, 1/9, 1/5)", "equivalent_wavevectors": 8, "frequency_cm-1": 47, "speed_km_per_s": 3.5, "lifetime_ps": 100, "percent_of_heat": 3.1}, {"branch": 1, "at": "q = (1/9, 1/9, 0)", "equivalent_wavevectors": 4, "frequency_cm-1": 35, "speed_km_per_s": 3.0, "lifetime_ps": 220, "percent_of_heat": 2.8}, {"branch": 1, "at": "q = (2/9, 1/9, 1/5)", "equivalent_wavevectors": 16, "frequency_cm-1": 70, "speed_km_per_s": 3.8, "lifetime_ps": 43, "percent_of_heat": 2.6}], "heat_capacity_weighted_anharmonic_linewidth_percent_of_frequency": 0.84, "cubic_forces_at_classical_thermal_displacements_percent_of_harmonic": 12, "four_phonon_percent_of_heat_carrying_phonons_scattering": 2, "tunnelling_percent_of_conductivity": 1}, "ground_state": {"method": "r²SCAN+U", "program": "dft", "energy_above_hull_meV_per_atom": 0, "magnetic_order": "antiferromagnetic"}, "notes_on_the_results": {"notes": ["The conductivity would be 2% higher without four-phonon scattering, and unchanged in the relaxation-time approximation.", "Our own correction for the longest sound waves, which phono3py's mesh samples poorly, gives 17% of the conductivity.", "The grains' walls are taken to scatter every phonon. The conductivity in grains includes 0.35 W/(m K) of tunnelling, which was calculated again with the walls' scattering added to the modes' widths. The values by axis within one grain include tunnelling.", "By the fitted force constants, the lowest optical mode at Γ is 111 cm⁻¹, moving the atoms mostly perpendicular to c, with 76% of its kinetic energy on W and 19% on Ge; and the lowest mode of the waves that double the cell, at Z, is 75 cm⁻¹, moving the atoms mostly perpendicular to c, with 54% of its kinetic energy on W, 18% on Ge and 18% on O. A mode can be low because its atoms are heavy, so these shares needn't show which atom is held most loosely.", "A separate calculation of its harmonic spectrum, by frozen waves, found no imaginary mode at its own wavevectors."]}, "run_times": {"this_property": ["Drawing of randomly displaced supercells: 2 s on 4 vCPUs (AMD EPYC).", "r²SCAN+U single point, 82 runs (spin-polarised): from 13 s (54 atoms, 2×2×2 k-mesh) to 62 s (90 atoms, 2×2×2 k-mesh) on 16 vCPUs (AMD EPYC), summing to 43 min.", "PBEsol+U single point, 5 runs (18 atoms, spin-polarised): from 9 s (32 k-points, light settings) to 38 s (192 k-points) on 4 vCPUs (AMD EPYC), summing to 98 s.", "PBEsol+U search for the lowest filling of the orbitals, 2 runs (18 atoms, spin-polarised, light settings): 7 s (16 k-points) and 80 s (18 k-points) on 4 vCPUs (AMD EPYC).", "PBEsol+U relaxation (18 atoms, 75 k-points, spin-polarised, 6 steps): 17 s on 16 vCPUs (AMD EPYC).", "PBEsol+U single point with band energies, 2 runs (18 atoms, 192 k-points, spin-polarised): 20 s (bands at 24 k-points) and 28 s (bands at 86 k-points) on 16 vCPUs (AMD EPYC).", "PBEsol+U single point with band energies, 4 runs (18 atoms, 192 k-points, bands at 8 k-points, spin-polarised): 26 to 37 s each on 4 vCPUs (AMD EPYC), summing to 2.1 min.", "PBEsol+U DFPT permittivity and Born charges with their ground state (18 atoms, 72 k-points, further k-points of its own for the field's response, spin-polarised): 37 s on 16 vCPUs (AMD EPYC).", "phono3py and FourPhonon, phonon Boltzmann transport with three-phonon scattering and randomly sampled four-phonon processes, after a fit of force constants to given forces (18 atoms, 405 three-phonon q-points): 3.4 min on 16 vCPUs (AMD EPYC).", "Together these used 13 vCPU-hours."]}}